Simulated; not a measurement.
{"formula": "ZnTi(BO3)2", "space_group": "P2_1/c", "property": "spin–orbit splittings at the band edges", "method": {"name": "r²SCAN with spin–orbit coupling", "program": "dft", "known_error": "In our tests on 11 semiconductors with no atom heavier than tellurium, r²SCAN's split-off energies were typically 5% under the measured ones (in Carrier and Wei, arXiv:cond-mat/0403409), while its gaps are usually too narrow, and its spin splittings have had only one test against measurement (Sakano et al., arXiv:1205.3005)."}, "notes": ["The bands, and so the gap, were made self-consistent with spin–orbit coupling, with no atom moved.", "The crystal has an inversion, which with time reversal keeps every level twofold, so no band's spins are split.", "Coordinates of k are in the reciprocal axes of the conventional cell.", "The remaining notes are on the crystal's structure and ground state.", "In a wide-gap oxide of Ti, V, Nb, Ta, Mo or W, the gap in r²SCAN is typically 0 to 15% below the measured edge of absorption, by our tests."], "values": {"r²SCAN_gap_without_the_coupling_eV": 3.02, "r²SCAN_gap_with_the_coupling_eV": 3.02, "valence_top_at": "zone-boundary point k = (0.5, 0, 0)", "conduction_bottom_at": "near k = (0.33, 0, −0.12)", "valence_spin_splitting_meV": 0, "valence_spin_splitting_coefficient_α_eV_Å": 0, "conduction_spin_splitting_meV": 0, "conduction_spin_splitting_coefficient_α_eV_Å": 0}, "structure": {"cell": {"a": 4.433, "b": 5.65, "c": 8.614, "beta": 119.54}, "sites": [["Zn", "2a", 0, 0, 0], ["Ti", "2d", 0.5, 0, 0.5], ["B", "4e", 0.2483, 0.1294, 0.7472], ["O", "4e", 0.0642, 0.6735, 0.904], ["O", "4e", 0.2742, 0.1959, 0.9081], ["O", "4e", 0.4766, 0.5385, 0.7628]], "relaxed_in": "r²SCAN", "starting_structure": "a calculated one from the Open Quantum Materials Database"}, "ground_state": {"method": "r²SCAN", "program": "dft", "energy_above_hull_meV_per_atom": 72, "magnetic_order": "none"}, "notes_on_the_results": {"notes": ["Without the coupling, neither edge is a threefold level that lies clear of the other bands, so no split-off energy is given."]}, "run_times": {"this_property": ["r²SCAN+SOC single point with band energies (20 atoms, 48 k-points, with a search for the band edges over many further k-points): 12 s on 16 vCPUs (AMD EPYC)."]}}